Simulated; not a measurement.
{"formula": "Eu2B5O9(OH)·H2O", "space_group": "P1", "property": "Mössbauer parameters", "of": {"nucleus": "151Eu"}, "method": {"name": "r²SCAN", "program": "dft", "known_error": "In our tests its isomer shifts missed 26 measured ones by 1.3 mm/s on average, of a range of 14."}, "notes": ["The parameters are for atoms at rest. Velocities are for the γ ray of 21.54 keV. The coupling is eQVzz, for the ground level's tabulated quadrupole moment Q of +903 mb (Stone, IAEA, INDC(NDS)-0833, 2021). A site's number counts its element's sites in the structure's order.", "The isomer shift is against EuF₃, from the density at the nucleus by a straight line that is fitted to the measured shifts of 26 sites. It spreads the shifts of Eu(II) about half as widely again as they are measured. For Eu(III) it has held only in oxides and a fluoride. Beside Cl and Br, r²SCAN left that ion partly divalent, and its shift 4 mm/s too low. We haven't compared this nucleus's calculated couplings with measured ones.", "Spin–orbit coupling is left out, which can move the gradients at and beside Eu. In our tests it moved some heavy elements' by next to nothing, and Bi's in Bi₂Se₃ by over half.", "The gradients are those of the magnetic state, whose order, uneven filling of the orbitals or slight distortion can give a site a gradient or an asymmetry that the structure's symmetry forbids.", "The line was fitted to shifts from −13.6 to +0.8 mm/s, so one outside that range may be further off.", "The remaining notes are on the crystal's structure and ground state.", "r²SCAN can make the volume of a compound of divalent Eu 5% too small.", "r²SCAN puts europium's filled 4f states too high, so the real gap may be much wider than r²SCAN's.", "r²SCAN can choose the wrong magnetic order, or give one to a crystal that really has none."], "caution": "The crystal's structure or ground state is in some doubt; see the notes after the results.", "values": {"sites": {"Eu1": {"isomer_shift_mm_per_s": -14.6, "quadrupole_coupling_mm_per_s": -9.95, "Vzz_1e21_V_per_m2": -7.92, "asymmetry": 0.28, "Vzz_axis": "at 44° to its shortest bond (to O)"}, "Eu2": {"isomer_shift_mm_per_s": -14.6, "quadrupole_coupling_mm_per_s": -12.78, "Vzz_1e21_V_per_m2": -10.2, "asymmetry": 0.5, "Vzz_axis": "at 24° to its shortest bond (to O)"}}, "mean_isomer_shift_mm_per_s": -14.6}, "structure": {"cell": {"a": 6.382, "b": 6.495, "c": 6.518, "alpha": 76.21, "beta": 60.87, "gamma": 61.37}, "sites": [["Eu", "1a", 0, 0, 0], ["Eu", "1a", 0.1779, 0.3902, 0.4174], ["H", "1a", 0.0551, 0.9184, 0.482], ["H", "1a", 0.3679, 0.8808, 0.5023], ["H", "1a", 0.7849, 0.9036, 0.5413], ["B", "1a", 0.3381, 0.3454, 0.9241], ["B", "1a", 0.5766, 0.4388, 0.5127], ["B", "1a", 0.5856, 0.5852, 0.8292], ["B", "1a", 0.5914, 0.9035, 0.9786], ["B", "1a", 0.8282, 0.4929, 0.0716], ["O", "1a", 0.0825, 0.3414, 0.0751], ["O", "1a", 0.1851, 0.996, 0.5615], ["O", "1a", 0.3483, 0.5463, 0.9753], ["O", "1a", 0.4113, 0.3394, 0.6737], ["O", "1a", 0.5031, 0.8384, 0.8621], ["O", "1a", 0.5341, 0.1324, 0.9942], ["O", "1a", 0.6295, 0.4256, 0.2851], ["O", "1a", 0.6716, 0.5498, 0.5765], ["O", "1a", 0.7572, 0.744, 0.0756], ["O", "1a", 0.8202, 0.4409, 0.87], ["O", "1a", 0.9676, 0.8568, 0.4243]], "relaxed_in": "r²SCAN", "starting_structure": "a guess, made by putting other elements into another crystal's structure, and relaxing or resizing it with learned potentials"}, "ground_state": {"method": "r²SCAN", "program": "dft", "energy_above_hull_meV_per_atom": 7, "magnetic_order": "ferromagnetic", "kind_of_order_is_decided_in_this_method": false}, "notes_on_the_results": {"notes": ["No hyperfine field is given, since in our tests at Eu and Gd its contact part was 3 to 8 times the whole measured field.", "The remaining notes are on the crystal's structure and ground state.", "Going by its formulas, the lowest mixture of competing phases holds more trivalent Eu than the crystal does. r²SCAN binds that ion too weakly, and so puts the crystal too low against that mixture.", "The magnetic order is undecided, since the lowest states are too close to rank with confidence.", "The gap depends on the order: in r²SCAN and on the same k-points, another state, with opposed spins and no net moment, has a gap that is 0.09 eV wider."]}, "run_times": {"this_property": ["r²SCAN single point with electric field gradients (21 atoms, 216 k-points, spin-polarised): 79 s on 16 vCPUs (Intel Xeon)."]}}